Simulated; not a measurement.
{"formula": "SrMgB2O5", "space_group": "P2_1/c", "property": "point defect", "of": {"defect": "Al on Mg's site"}, "method": {"name": "DD-RSH-CAM supercell at one k-point, with the atoms held where r²SCAN left them after a search in PBEsol, and corrected for its size", "program": "VASP 6.6.1, with our DFT code for the band gap and the permittivities, and pydefect 0.10.1 for the correction", "known_error": "Seventeen donors' levels were 0.19 eV from measured ones on average, but the six deeper than 0.1 eV were 0.4 off and the worst 1.7."}, "notes": ["Charges from +1 to −1 were calculated, in a supercell of 144 atoms whose images lie 12.4 Å apart. There, at one mean-value k-point, away from Γ, VASP relaxed eleven defect structures with PBEsol, and then, with r²SCAN, the best at each charge that the defect held. A relaxation stops, often at its first step in the second functional, once it is predicted to gain under 4 meV more in the first or 8 meV in the second, and that gain is counted. One that runs out of steps may have up to 50 meV left. The size correction (after Kumagai and Oba) uses a static permittivity of 6.9 to 9.0 by axis.", "Only the nearest neighbours are listed, so longer bonds may be left out.", "In our tests on nine oxides of Zn, Cd or main-group metals, DD-RSH-CAM's gap was always wider than the measured one, by 0.7 eV on average. So this gap may be too wide, and levels may lie nearer one edge or both than is given.", "The remaining notes are on the crystal's structure and ground state.", "The gap in r²SCAN is typically 20 to 30% too narrow, by our tests."], "values": {"host_band_gap_eV": 8.99, "stable_charges": [1, -1], "transition_levels": [{"charges": "+1/-1", "above_valence_band_eV": 7.27, "below_conduction_band_eV": 1.72}]}, "structure": {"cell": {"a": 6.466, "b": 5.333, "c": 12.036, "beta": 102.59}, "sites": [["Sr", "4e", 0.1852, 0.1097, 0.1905], ["Mg", "4e", 0.347, 0.5857, 0.3945], ["B", "4e", 0.183, 0.0904, 0.4325], ["B", "4e", 0.3558, 0.6334, 0.1172], ["O", "4e", 0.1281, 0.1817, 0.8845], ["O", "4e", 0.1514, 0.6226, 0.8699], ["O", "4e", 0.2849, 0.082, 0.5493], ["O", "4e", 0.3774, 0.6036, 0.2303], ["O", "4e", 0.3978, 0.6493, 0.5666]], "relaxed_in": "r²SCAN", "starting_structure": "a calculated one from the Materials Project"}, "ground_state": {"method": "r²SCAN", "program": "our DFT code", "energy_above_hull_meV_per_atom": 0, "magnetic_order": "none"}, "notes_on_the_results": {"notes": ["VASP then ran DD-RSH-CAM on three of the defect's structures and on the perfect cell, with the atoms held. Those are the states that were stable in r²SCAN or might become so, and the hybrid hasn't tested any other charge. The valence-band top is the perfect cell's highest level, moved by r²SCAN's step from its k-point to the true top, and the gap of 9.0 eV is DD-RSH-CAM's by our DFT code. DD-RSH-CAM's share of exact exchange falls from 100% at short range to 36% at long range, which is the inverse of the crystal's electronic permittivity, and is half way between at 0.3 Å.", "As the Fermi level rises through the gap, the defect's charge goes from +1 to −1. (+1/−1) lies 7.27 eV above the valence-band top and 1.72 eV below the conduction-band bottom. It takes more than one electron at once (negative U), and there the charge 0 lies 0.49 eV higher.", "Counting from the valence-band top, the study from r²SCAN's energies, in HSE06's gap of 6.6 eV, has (+1/−1) at 5.39 eV. That puts (+1/−1) 1.23 eV below HSE06's conduction-band bottom.", "At a charge of +1, it has 5 O at 1.81 to 1.92 Å, where Mg had 5 O at 1.99 to 2.05 Å. At a charge of −1, it has 5 O at 1.77 to 1.97 Å, where Mg had 5 O at 1.99 to 2.05 Å."]}, "run_times": {"this_property": ["Our DFT code, r²SCAN DFPT permittivity and Born charges with their ground state (36 atoms, 24 k-points, further k-points of its own for the field's response): 32 s on 16 vCPUs (AMD EPYC).", "Our DFT code, RPA@r²SCAN dielectric matrix at one q-point with its ground state (36 atoms, 2 k-points, 1,690 empty bands, 150 eV screening cutoff): 56 s on 16 vCPUs (AMD EPYC).", "Our DFT code, DD-RSH-CAM single point (36 atoms, 12 k-points): 70 s on 16 vCPUs (AMD EPYC).", "Our DFT code, DD-RSH-CAM's screened stand-in single point with band energies (36 atoms, 12 k-points, bands at 2 k-points): 2.0 min on 16 vCPUs (AMD EPYC).", "Our DFT code, r²SCAN single point (36 atoms, 24 k-points): 11 s on 4 vCPUs (AMD EPYC).", "Our DFT code, HSE06 single point with band energies (36 atoms, 12 k-points, bands at 2 k-points): 89 s on 16 vCPUs (AMD EPYC).", "Our DFT code, r²SCAN single point with band energies (36 atoms, 60 k-points, bands at 4 k-points): 10 s on 16 vCPUs (AMD EPYC).", "Our DFT code, r²SCAN DFPT Γ-point phonons, permittivity and Born charges with their ground state (36 atoms, 24 k-points, further k-points of its own for the field's response): 1.8 min on 16 vCPUs (AMD EPYC).", "pydefect, finite-size charge corrections, 12 runs: 2 to 3 s each on 4 vCPUs (AMD EPYC), summing to 31 s.", "Its runs, timed or not, include those on the perfect crystal, and the semilocal search for the defect's structures."]}}